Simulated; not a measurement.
{"formula": "C8H12ClN3O3S", "space_group": "P2_1", "property": "relaxed structure and formation energy", "method": {"name": "r²SCAN+rVV10", "program": "dft", "known_error": "On molecular and organic crystals with hydrogen in our tests, none with a Hubbard U, it put 14 formation energies 0.1 eV per atom below their measured enthalpies, and made volumes 5% too small, on average. Its competing phases and elements may have used any of our builds. Put on one zero, their energies agreed within 0.13 meV per atom in nine of ten, but about one magnetic run in fifty ended in another state."}, "notes": ["The hull is built from a list of measured and predicted phases of these elements, in the same method. Most of those were relaxed by a learned potential and then loosely by DFT, which in a few left the potential's cell as it was.", "The formation energy leaves out zero-point energy, which matters with so much hydrogen, and in our tests those of compounds rich in N–H bonds lay 0.06 to 0.19 eV per atom below their measured enthalpies.", "The cohesive energy is relative to free atoms, and not to free molecules.", "An organic compound can lie far above the hull and still keep, since its bonds change only over high barriers.", "The groups are judged by their atoms' distances, and leave out bonds to metals.", "A label such as C1 counts that element's sites, in the structure's order.", "The formation energy is relative to graphite, H₂ molecules, O₂ molecules, N₂ molecules, orthorhombic S₈ and Cl₂ molecules.", "Our list of phases has no other structure of this formula, so none was compared.", "In a crystal of molecules, the gap in r²SCAN+rVV10 was typically 35 to 45% narrower than by G₀W₀ in our tests."], "values": {"formation_energy_eV_per_atom": -0.353, "energy_above_hull_meV_per_atom": 204, "cohesive_energy_eV_per_atom": 4.53, "band_gap_eV": 3.08, "gap_is_direct": false, "least_direct_gap_eV": 3.1, "density_g_per_cm3": 1.68, "volume_Å3_per_atom": 9.38, "magnetic_order": "none", "covalent_groups_of_non_metals_per_formula_unit": {"C8H12N3O3S": 1}, "dimensions_of_bonding": 0, "is_polar": true, "nearest_neighbours_Å": {"H–O": 0.98, "H–N": 1.02, "C–H": 1.08, "C–O": 1.23, "C–N": 1.31, "C–S": 1.8, "H–Cl": 2.07}, "neighbours": {"C1": "1 O at 1.23 Å and 2 N at 1.36 and 1.38 Å", "C2": "1 H at 1.08 Å and 2 C at 1.36 and 1.41 Å (C–C–C 118°)", "C3": "2 H at 1.09 Å (110° apart), 1 C at 1.53 Å and 1 S at 1.80 Å (C–C–S 103°)", "C4": "1 H at 1.08 Å, 1 C at 1.36 Å and 1 N at 1.36 Å (C–C–N 122°)", "C5": "2 N at 1.31 and 1.36 Å and 1 C at 1.41 Å", "C6": "1 H at 1.09 Å, 1 O at 1.40 Å, 1 N at 1.49 Å and 1 C at 1.53 Å", "C7": "1 H at 1.10 Å, 1 O at 1.44 Å, 1 C at 1.51 Å (O–C–C 110°) and 1 S at 1.81 Å", "C8": "2 H at 1.09 and 1.10 Å (108° apart), 1 O at 1.41 Å and 1 C at 1.51 Å (O–C–C 110°)", "H1, H2, H3, H4, H7, H8, H10 and H12": "1 C at 1.08 to 1.10 Å", "H5": "1 N at 1.04 Å, facing 1 Cl at 2.07 Å (N–H···Cl 161°)", "H6": "1 O at 0.98 Å, facing 1 O at 1.73 Å (O–H···O 168°)", "H9 and H11": "1 N at 1.02 Å, facing 1 Cl at 2.32 to 2.44 Å (N–H···Cl 143 to 146°)", "O1": "1 C at 1.23 Å", "O2": "2 C at 1.40 and 1.44 Å (113° apart)", "O3": "1 H at 0.98 Å and 1 C at 1.41 Å", "N1": "3 C (1 at 1.36, 1 at 1.38 and 1 at 1.49 Å)", "N2": "1 H at 1.04 Å and 2 C at 1.36 Å (C–N–C 125°)", "N3": "2 H at 1.02 Å (119° apart) and 1 C at 1.31 Å", "S": "2 C at 1.80 and 1.81 Å (86° apart)", "Cl": "1 H at 2.07 Å"}, "lowest_mixture_of_other_formulas": [{"formula": "(NH4)2SO4", "space_group": "Pna2_1", "share_of_atoms": 0.402, "formation_energy_eV_per_atom": -0.92, "structure_is_from": "the Materials Project"}, {"formula": "C", "share_of_atoms": 0.286}, {"formula": "NH4Cl", "space_group": "P-43m", "share_of_atoms": 0.214, "formation_energy_eV_per_atom": -0.706, "structure_is_from": "the Materials Project"}, {"formula": "(NH4)2S", "space_group": "Fm-3m", "share_of_atoms": 0.098, "formation_energy_eV_per_atom": -0.377, "structure_is_from": "OQMD"}], "energy_above_that_mixture_meV_per_atom": 204}, "structure": {"cell": {"a": 5.541, "b": 11.852, "c": 8.276, "beta": 104.9}, "sites": [["C", "2a", 0.0057, 0, 0.1706], ["C", "2a", 0.0379, 0.7652, 0.1457], ["C", "2a", 0.0866, 0.5149, 0.4758], ["C", "2a", 0.1119, 0.314, 0.7681], ["C", "2a", 0.1787, 0.8365, 0.0675], ["C", "2a", 0.2659, 0.4827, 0.6425], ["C", "2a", 0.386, 0.3695, 0.441], ["C", "2a", 0.4766, 0.25, 0.4316], ["H", "2a", 0.0486, 0.6747, 0.134], ["H", "2a", 0.0931, 0.0447, 0.5114], ["H", "2a", 0.1717, 0.5793, 0.4137], ["H", "2a", 0.231, 0.265, 0.71], ["H", "2a", 0.2427, 0.0016, 0.0139], ["H", "2a", 0.2692, 0.1839, 0.2254], ["H", "2a", 0.3581, 0.5565, 0.7103], ["H", "2a", 0.322, 0.7489, 0.5119], ["H", "2a", 0.3693, 0.7152, 0.9816], ["H", "2a", 0.387, 0.1921, 0.5021], ["H", "2a", 0.4234, 0.8538, 0.9243], ["H", "2a", 0.4771, 0.426, 0.37], ["O", "2a", 0.0012, 0.1027, 0.1896], ["O", "2a", 0.4439, 0.4072, 0.6126], ["O", "2a", 0.4356, 0.2176, 0.2623], ["N", "2a", 0.1264, 0.4278, 0.7531], ["N", "2a", 0.1441, 0.9497, 0.0761], ["N", "2a", 0.338, 0.7996, 0.9871], ["S", "2a", 0.0516, 0.3856, 0.3575], ["Cl", "2a", 0.4758, 0.0536, 0.8685]], "relaxed_in": "r²SCAN+rVV10", "before_relaxation": {"source": "a measured one from the Crystallography Open Database", "space_group": "P2_1", "cell": {"a": 5.652, "b": 11.924, "c": 8.322, "beta": 104.76}, "sites": [["C", "2a", 0.0147, 0, 0.1662], ["C", "2a", 0.0414, 0.7673, 0.1423], ["C", "2a", 0.0781, 0.5158, 0.4812], ["C", "2a", 0.1026, 0.316, 0.7719], ["C", "2a", 0.1801, 0.8364, 0.0632], ["C", "2a", 0.2527, 0.486, 0.6466], ["C", "2a", 0.3785, 0.3752, 0.4475], ["C", "2a", 0.4703, 0.2577, 0.4403], ["H", "2a", 0.0494, 0.6897, 0.1351], ["H", "2a", 0.0799, 0.0384, 0.5039], ["H", "2a", 0.1435, 0.5763, 0.4275], ["H", "2a", 0.1972, 0.2709, 0.7215], ["H", "2a", 0.249, 0, 0.016], ["H", "2a", 0.29, 0.192, 0.243], ["H", "2a", 0.3324, 0.554, 0.7006], ["H", "2a", 0.3578, 0.754, 0.5014], ["H", "2a", 0.38, 0.714, 0.986], ["H", "2a", 0.381, 0.2071, 0.4947], ["H", "2a", 0.407, 0.855, 0.928], ["H", "2a", 0.4637, 0.425, 0.387], ["O", "2a", 0.0137, 0.1023, 0.1855], ["O", "2a", 0.4296, 0.4112, 0.6186], ["O", "2a", 0.4396, 0.2241, 0.2728], ["N", "2a", 0.1139, 0.4299, 0.7566], ["N", "2a", 0.1478, 0.9497, 0.0725], ["N", "2a", 0.3338, 0.799, 0.9819], ["S", "2a", 0.052, 0.3899, 0.362], ["Cl", "2a", 0.4774, 0.0547, 0.8706]]}}, "measured": ["Measured at 150 K: a = 5.652 Å, b = 11.924 Å, c = 8.322 Å and β = 104.76° (Ellena et al., CrystEngComm, 2012; COD 7207549). The relaxed volume is 3.2% smaller. In the measured cell, the relaxed fractional coordinates put every atom but H within 0.11 Å of its measured place, and every H within 0.25 Å. A measured place of H is often rough, above all where it was found with X-rays, which hardly see H and put it too near the atom that it is bonded to."], "notes_on_the_results": {"notes": ["DFT reaches this structure both by itself and after a learned potential has taken the relaxation's first steps. No distortion of lower symmetry was looked for, except any that an order of spins or orbitals brings, so the crystal may be unstable against one.", "The strongest bonds, judged by their lengths, form separate C₈H₁₂O₃N₃S groups and single Cl atoms, and the shortest contact between those is H–O at 1.73 Å. That joins two of one kind of part, and not parts of different kinds. Between atoms other than H it is O–O at 2.70 Å.", "No moments survive from a start with parallel spins.", "The band gap is indirect, from the zone-boundary point k = (0.5, 0, −0.5) to the zone-boundary point k = (0.5, 0, 0). The least direct gap lies at the zone-boundary point k = (0.5, 0, −0.5). Here k is in the reciprocal axes of the conventional cell."]}, "run_times": {"relaxation_and_ground_state": ["The learned potential PET-MAD, first guess at the structure, which DFT may not use (56 atoms): 40 s on 4 vCPUs (AMD EPYC).", "r²SCAN+rVV10 single point, 2 runs (56 atoms, 20 k-points, spin-polarised): 12 to 14 s each on 16 vCPUs (AMD EPYC).", "r²SCAN+rVV10 relaxation, 5 runs (56 atoms): from 12 s (24 k-points, 2 steps) to 54 s (12 k-points, 13 steps) on 16 vCPUs (Intel Xeon), summing to 2.8 min.", "r²SCAN+rVV10 single point with band energies, 3 runs (56 atoms, 24 k-points): from 24 s (bands at 26 k-points) to 49 s (bands at 76 k-points) on 16 vCPUs (Intel Xeon), summing to 97 s.", "Together these used 80 vCPU-minutes."]}}